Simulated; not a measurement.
{"material": "amorphous SiO₂/largely crystalline HfO₂ with an oxide layer of 75% La and 25% Ac", "family": "dipole layers between amorphous silica and largely crystalline hafnia", "design": {"dopant": "Ac", "codopant": "La", "share": 75}, "added_cations_1e14_per_cm2": {"Ac": 1.81, "La": 5.44}, "method": "Learned potentials made this structure. NEP89 quenched the two films, and PET-MAD relaxed them, and then, with every mass set to 25 u, melted the middle of the stack at 5000 K, held it at 3200 K for 4.5 ps, cooled it to 1400 K in 9 ps and then to 100 K, and relaxed it. r²SCAN at 500 eV (PAW, Γ point, dipole correction) then relaxed it for up to 12 steps, towards 0.12 eV/Å. Atoms tagged 0 stayed where the potentials put them, and those tagged 2 moved as one body. The undoped stacks' and crystalline oxides' values were calculated beforehand in the DFT code, with the same PAW files. A threshold shift is the vacuum step of a blank, which is the same stack with a layer of HfO₂, less this stack's.", "check_against_measurements": "This method missed its check: for six elements, differences between mean shifts were 0.32 V off, where 0.25 was allowed and predicting no change gives 0.44. That supports a large change's direction, and not its size. The other quantities are unchecked. No measured shift was compared for Ac.", "limits": "There is no silicon channel, gate metal or fixed charge, and the layer was put at the interface by hand. The potentials have no explicit long-range electrostatics. PET-MAD's energies favour large dipoles more than r²SCAN's do, so it probably exaggerates differences between layers. The slab's free faces can set its gap. The melt's height is fixed by an assumed volume for each oxide, which the added thickness mostly repeats.", "note": "This is one small glass. Its step scatters from glass to glass by 0.6 to 1.2 V, depending on the layer, so only the mean of many is a prediction. A state's shares are as the DFT code divides it among the atoms, and another division would give other shares.", "zero_of_the_shifts": "The blank only adds HfO₂ to HfO₂, which should shift nothing, yet its vacuum step lies 0.26 ± 0.05 V from that of the stack with no layer, for an unknown cause. So the zero of these shifts is unsure by about that much, and those from the blank were mostly more negative than the measured ones.", "threshold_shift_of_all_cells_V": {"mean": -0.598, "standard_error": 0.068, "cells": 128, "mean_from_the_stack_with_no_layer": -0.333}, "r2SCAN": {"vacuum_step_hafnia_less_silica_eV": 0.347, "slab_gap_eV": 3.635, "highest_filled_state_shares": {"O": 0.95, "Si": 0.0, "Hf": 0.05, "La": 0.0, "Ac": 0.0}, "lowest_empty_state_shares": {"O": 0.64, "Si": 0.24, "Hf": 0.01, "La": 0.1, "Ac": 0.01}, "threshold_shift_V": -1.955, "largest_force_left_eV_per_angstrom": 0.127, "dopants": {"Ac": {"effective_coordination_number": 6.9, "oxygen_bond_angstrom": 2.592, "share_of_its_oxygens_on_Si": 0.53, "share_of_its_oxygens_on_Hf": 0.6}, "La": {"effective_coordination_number": 5.64, "oxygen_bond_angstrom": 2.426, "share_of_its_oxygens_on_Si": 0.44, "share_of_its_oxygens_on_Hf": 0.56}}, "Si_O_Si_bridges": 42, "oxygens_on_one_Si": 12, "O_O_bonds": 0}, "structure_from_the_learned_potentials": {"cell_angstrom": [10.5, 10.5, 29.0], "elements": "O O O Si O Si O Si O O O Si Si O Si O Si O O Si O O O Si Si O O O Si Si O Si O Si O Si O Si O Si O O Si O Si O O O O Si O O O O O O O O O O Si O Si O Si O O O O O Si O Hf Hf O Hf O O O O O O Hf O Hf Hf O Hf O Hf O O O O O Hf Hf Hf O O Hf O Hf O O O O Hf Hf O O O Hf O O O Hf O O Hf O O O Hf O O O O O O Hf O Hf O O O Hf O O Hf O O Hf O La O O O O Ac O O La La La La La O O O Ac O O O", "tags": "11101001101000111110100100000011100101010110010010110101001111001000111022211212212212111122111211121212112121212212112221222121211121221212122111111111111111111111", "positions_angstrom": [[2.53, 6.022, 9.795], [5.046, 1.579, 12.014], [4.445, 0.419, 9.585], [3.048, 6.274, 8.267], [5.817, 5.721, 9.747], [3.704, 4.766, 5.802], [3.866, 1.414, 7.312], [5.059, 0.324, 11.067], [1.525, 10.203, 12.468], [5.513, 8.206, 5.187], [7.888, 6.064, 11.457], [8.765, 9.824, 6.12], [5.03, 0.634, 8.129], [2.208, 0.648, 5.364], [2.491, 9.321, 11.539], [6.654, 10.389, 10.913], [5.657, 7.112, 8.859], [9.064, 0.318, 12.038], [8.413, 1.528, 9.678], [8.962, 6.721, 6.311], [3.759, 6.143, 13.885], [8.94, 5.704, 7.591], [10.147, 10.12, 5.276], [2.305, 6.651, 13.362], [7.987, 1.631, 8.107], [7.657, 6.452, 5.341], [0.04, 3.918, 8.748], [5.44, 9.821, 7.238], [5.764, 9.775, 5.631], [8.961, 4.293, 8.388], [4.122, 9.635, 11.732], [7.358, 8.875, 10.957], [1.485, 1.54, 8.882], [3.611, 1.467, 5.712], [2.461, 5.691, 5.199], [9.288, 6.883, 11.353], [8.666, 0.412, 7.31], [0.748, 10.453, 16.803], [1.766, 6.825, 7.446], [1.196, 10.391, 8.913], [6.324, 6.992, 7.385], [8.016, 4.276, 9.683], [1.469, 5.365, 10.814], [6.371, 1.542, 8.18], [6.106, 6.777, 5.779], [0.016, 2.134, 10.918], [8.414, 3.063, 7.458], [5.112, 5.533, 5.376], [2.155, 9.522, 9.94], [1.471, 6.856, 5.837], [6.302, 8.182, 9.896], [10.271, 10.271, 9.658], [4.819, 0.511, 5.036], [1.673, 5.419, 12.454], [8.879, 8.308, 6.716], [6.409, 4.033, 11.882], [3.632, 4.993, 7.423], [3.628, 3.132, 5.39], [2.552, 7.8, 12.175], [10.416, 1.298, 17.16], [9.555, 0.844, 10.617], [7.296, 8.611, 12.541], [1.202, 9.896, 5.782], [1.726, 8.403, 5.302], [6.951, 4.965, 10.699], [1.096, 9.805, 7.386], [4.09, 7.516, 8.466], [7.354, 10.024, 5.303], [1.862, 9.96, 17.871], [1.791, 3.777, 10.556], [0.837, 2.816, 9.675], [10.402, 6.494, 5.569], [4.019, 9.466, 23.53], [9.276, 9.462, 23.543], [5.166, 0.714, 23.964], [2.524, 9.622, 19.814], [10.323, 5.456, 18.948], [0.24, 2.462, 22.146], [7.368, 5.764, 18.007], [5.491, 5.965, 22.146], [5.162, 4.216, 23.96], [3.811, 5.539, 19.3], [4.015, 5.963, 23.53], [8.022, 2.462, 21.96], [8.959, 2.22, 15.926], [1.357, 0.714, 22.428], [5.19, 4.023, 16.663], [6.999, 7.093, 16.474], [1.568, 0.895, 20.281], [10.256, 7.257, 17.584], [0.242, 9.463, 22.147], [8.017, 5.965, 21.959], [4.921, 2.912, 18.904], [7.424, 1.796, 17.344], [6.844, 4.354, 20.051], [1.352, 7.712, 22.424], [6.348, 0.176, 15.871], [3.153, 2.231, 19.942], [10.368, 2.596, 14.331], [2.726, 0.718, 23.903], [4.026, 2.375, 16.9], [10.419, 7.708, 23.958], [1.975, 5.993, 19.665], [5.161, 7.714, 23.961], [8.298, 0.489, 14.945], [6.823, 0.812, 20.274], [7.98, 0.714, 23.921], [5.434, 4.985, 18.437], [4.016, 2.463, 23.532], [6.998, 9.016, 17.036], [2.765, 5.96, 21.941], [1.431, 7.199, 14.584], [1.353, 4.212, 22.425], [2.771, 9.474, 21.943], [4.065, 0.481, 19.921], [5.497, 9.466, 22.151], [7.321, 2.414, 19.34], [9.087, 6.731, 16.055], [2.722, 4.215, 23.899], [9.274, 2.459, 23.542], [0.237, 5.96, 22.142], [3.918, 8.549, 18.87], [7.976, 7.714, 23.916], [6.607, 4.214, 22.442], [10.419, 4.21, 23.96], [1.414, 0.099, 15.307], [2.769, 2.461, 21.942], [2.342, 2.61, 18.049], [2.723, 7.716, 23.893], [9.254, 2.72, 19.358], [8.183, 6.19, 19.843], [1.585, 4.007, 20.174], [9.271, 5.96, 23.541], [3.279, 2.831, 15.107], [7.976, 4.213, 23.916], [8.026, 9.471, 21.96], [0.282, 3.415, 18.463], [10.423, 0.711, 23.963], [1.505, 7.831, 20.312], [6.611, 0.715, 22.445], [5.151, 6.681, 17.131], [5.496, 2.464, 22.152], [6.606, 7.715, 22.442], [4.742, 0.521, 17.039], [5.426, 4.22, 14.392], [8.836, 8.261, 10.551], [5.268, 9.175, 14.973], [6.7, 7.428, 20.292], [6.598, 6.363, 14.659], [3.363, 8.234, 16.597], [7.921, 3.574, 14.667], [10.476, 6.022, 10.587], [6.012, 9.417, 19.296], [7.256, 1.824, 12.824], [5.334, 7.807, 13.228], [9.669, 5.079, 14.505], [1.825, 1.849, 13.685], [10.338, 9.088, 16.612], [5.876, 1.747, 14.715], [9.98, 3.902, 16.679], [9.984, 9.267, 13.955], [9.072, 7.767, 19.019], [9.77, 7.107, 12.868], [1.718, 6.778, 17.744]]}, "structure_after_r2SCAN": {"cell_angstrom": [10.5, 10.5, 29.0], "elements": "O O O Si O Si O Si O O O Si Si O Si O Si O O Si O O O Si Si O O O Si Si O Si O Si O Si O Si O Si O O Si O Si O O O O Si O O O O O O O O O O Si O Si O Si O O O O O Si O Hf Hf O Hf O O O O O O Hf O Hf Hf O Hf O Hf O O O O O Hf Hf Hf O O Hf O Hf O O O O Hf Hf O O O Hf O O O Hf O O Hf O O O Hf O O O O O O Hf O Hf O O O Hf O O Hf O O Hf O La O O O O Ac O O La La La La La O O O Ac O O O", "tags": "11101001101000111110100100000011100101010110010010110101001111001000111022211212212212111122111211121212112121212212112221222121211121221212122111111111111111111111", "positions_angstrom": [[2.552, 6.01, 9.781], [5.05, 1.935, 11.594], [4.424, 0.314, 9.53], [3.048, 6.274, 8.267], [5.793, 5.764, 9.706], [3.704, 4.766, 5.802], [3.866, 1.414, 7.312], [5.003, 0.492, 11.017], [1.407, 10.437, 12.333], [5.513, 8.206, 5.187], [7.922, 6.153, 11.298], [8.765, 9.824, 6.12], [5.03, 0.634, 8.129], [2.208, 0.648, 5.364], [2.425, 9.548, 11.51], [6.578, 10.454, 10.956], [5.644, 7.159, 8.848], [9.003, 0.347, 11.997], [8.403, 1.536, 9.666], [8.962, 6.721, 6.311], [3.472, 6.35, 13.786], [8.94, 5.704, 7.591], [10.147, 10.12, 5.276], [2.057, 6.915, 13.229], [7.987, 1.631, 8.107], [7.657, 6.452, 5.341], [0.04, 3.918, 8.748], [5.44, 9.821, 7.238], [5.764, 9.775, 5.631], [8.961, 4.293, 8.388], [4.032, 9.911, 11.807], [7.293, 8.96, 10.948], [1.499, 1.597, 8.867], [3.611, 1.467, 5.712], [2.461, 5.691, 5.199], [9.29, 7.02, 11.161], [8.666, 0.412, 7.31], [0.181, 10.844, 16.607], [1.766, 6.825, 7.446], [1.207, 10.446, 8.889], [6.324, 6.992, 7.385], [7.983, 4.265, 9.656], [1.385, 5.461, 10.745], [6.371, 1.542, 8.18], [6.106, 6.777, 5.779], [-0.004, 2.145, 10.896], [8.414, 3.063, 7.458], [5.112, 5.533, 5.376], [2.176, 9.603, 9.884], [1.471, 6.856, 5.837], [6.216, 8.247, 9.902], [10.276, 10.318, 9.609], [4.819, 0.511, 5.036], [1.494, 5.63, 12.357], [8.879, 8.308, 6.716], [6.408, 4.239, 11.89], [3.632, 4.993, 7.423], [3.628, 3.132, 5.39], [2.482, 7.982, 12.009], [9.852, 1.666, 17.027], [9.541, 0.843, 10.596], [7.242, 8.587, 12.504], [1.202, 9.896, 5.782], [1.726, 8.403, 5.302], [6.945, 5.042, 10.636], [1.096, 9.805, 7.386], [4.09, 7.516, 8.466], [7.354, 10.024, 5.303], [1.444, 10.466, 17.524], [1.705, 3.846, 10.608], [0.84, 2.845, 9.685], [10.402, 6.494, 5.569], [3.312, 9.853, 23.18], [8.569, 9.848, 23.192], [4.459, 1.1, 23.614], [1.905, 9.98, 19.482], [9.831, 5.782, 18.539], [-0.467, 2.848, 21.795], [6.755, 6.138, 17.638], [4.784, 6.352, 21.795], [4.455, 4.602, 23.609], [3.185, 5.762, 18.913], [3.308, 6.349, 23.179], [7.315, 2.848, 21.609], [8.329, 2.486, 15.827], [0.65, 1.1, 22.077], [4.536, 4.202, 16.294], [6.345, 7.477, 16.091], [0.923, 1.283, 19.925], [9.642, 7.558, 17.348], [-0.464, 9.849, 21.797], [7.31, 6.351, 21.608], [4.353, 3.171, 18.554], [6.769, 1.998, 17.105], [6.136, 4.733, 19.712], [0.645, 8.098, 22.073], [5.907, 0.333, 15.606], [2.517, 2.604, 19.627], [9.463, 2.908, 13.876], [2.019, 1.104, 23.552], [3.418, 2.535, 16.632], [9.712, 8.094, 23.607], [1.385, 6.361, 19.316], [4.455, 8.1, 23.61], [7.863, 0.702, 14.829], [6.158, 1.189, 19.985], [7.273, 1.1, 23.57], [4.802, 5.28, 18.005], [3.31, 2.849, 23.182], [6.529, 9.3, 16.926], [2.058, 6.346, 21.59], [1.241, 7.682, 14.364], [0.646, 4.598, 22.074], [2.064, 9.86, 21.592], [3.425, 0.854, 19.601], [4.79, 9.853, 21.8], [6.634, 2.786, 19.074], [8.525, 7.251, 15.68], [2.015, 4.601, 23.548], [8.567, 2.845, 23.192], [-0.47, 6.347, 21.792], [3.295, 8.85, 18.623], [7.27, 8.1, 23.565], [5.9, 4.6, 22.091], [9.712, 4.597, 23.609], [0.68, 0.483, 15.052], [2.062, 2.847, 21.591], [1.755, 2.944, 17.711], [2.016, 8.102, 23.542], [8.559, 3.178, 18.963], [7.454, 6.575, 19.521], [0.956, 4.359, 19.843], [8.564, 6.346, 23.191], [2.772, 2.888, 14.766], [7.269, 4.599, 23.565], [7.319, 9.857, 21.609], [-0.308, 3.746, 18.152], [9.716, 1.097, 23.612], [0.855, 8.198, 19.969], [5.904, 1.101, 22.094], [4.541, 6.946, 16.736], [4.789, 2.85, 21.801], [5.9, 8.101, 22.092], [4.197, 0.669, 16.644], [4.813, 4.136, 14.03], [8.752, 8.397, 10.418], [5.198, 9.02, 14.778], [6.001, 7.794, 19.944], [6.3, 6.361, 14.34], [2.812, 8.606, 16.268], [7.108, 3.661, 14.656], [10.452, 6.175, 10.343], [5.368, 9.811, 18.977], [7.206, 1.985, 12.732], [5.123, 7.767, 12.886], [8.58, 5.356, 14.209], [1.039, 2.117, 13.434], [9.837, 9.444, 16.534], [5.414, 1.675, 14.245], [9.369, 4.205, 16.331], [9.558, 9.272, 13.959], [8.528, 8.058, 18.839], [9.751, 7.195, 12.668], [1.137, 7.225, 17.434]]}, "run_times": ["melt and quench of 2 cells with the learned potential PET-MAD, 64 runs (164 atoms): 1,995 to 6,386 s each on 4 vCPUs (AMD EPYC, Intel Xeon).", "r²SCAN relaxation, 128 runs (164 atoms): 280 to 3,078 s each on 16 vCPUs (AMD EPYC, Intel Xeon).", "HSE06 single point, 4 runs (164 atoms): 790 to 1,304 s each on 16 vCPUs (AMD EPYC, Intel Xeon)."]}